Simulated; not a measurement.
{"formula": "LaMg6In2", "space_group": "P4/mmm", "property": "orbital make-up of the electronic states", "method": {"name": "r²SCAN, with Löwdin's projections of the states", "program": "our DFT code", "known_error": "In our tests on 61 crystals, our DFT code and VASP agreed within 0.05 eV on a centre and 1 point on a share nine times in ten, but another choice of orbitals often changes a share by 10 to 60% of itself, and typically moves a centre by 0.1 eV, or by 0.3 for an early metal's d and 0.7 for a metal's p."}, "notes": ["Our DFT code projects the states on free atoms' orbitals, made orthogonal by Löwdin's method, and our own script averages over energy, so counts and shares are approximate.", "A shell's centre is the mean energy of the middle 80% of its filled states, over all its element's atoms, and its marks are the means around their 10% and 90% points. Its count includes its share of the bonds, so a formally empty shell has one too.", "Energies are from the Fermi level, and states are counted down to −12 eV, or −17 for La 5d, In 5s and In 5p. A shell may have gaps between its marks, so its centre is a mean and needn't be a level. Weight in a distant band can pull a mark far out, and the centre too.", "Densities of states are of both spins, and are converged to about 5%, except beside narrow peaks and in dips. Those at the Fermi level are averaged over about 0.1 eV, so beside a steep edge they take in its tail.", "The d shell of La is wide enough to take in part of the neighbours' states, so its weight in the filled states and at the Fermi level can be too high.", "The f shell of La is empty in the free atom, so its count is mixed in from other states, and its weight in the filled states and at the Fermi level depends much on the projection.", "These states are calculated without spin–orbit coupling, which would split In 5p."], "caution": "Some of these results are doubtful; see the notes after them.", "structure": {"cell": {"a": 4.606, "c": 10.585}, "sites": [["La", "1a", 0, 0, 0], ["Mg", "1b", 0, 0, 0.5], ["Mg", "1d", 0.5, 0.5, 0.5], ["Mg", "4i", 0, 0.5, 0.294], ["In", "2h", 0.5, 0.5, 0.131]], "relaxed_in": "r²SCAN", "starting_structure": "a calculated one from the Alexandria database"}, "values": {"filled_shells": {"La 5d": {"electrons_per_atom": 2.2, "centre_eV": -1.64, "lower_mark_eV": -5.4, "upper_mark_eV": -0.3}, "La 4f": {"electrons_per_atom": 0.1, "centre_eV": -1.01, "lower_mark_eV": -3.2, "upper_mark_eV": -0.1}, "In 5s": {"electrons_per_atom": 1.4, "centre_eV": -5.79, "lower_mark_eV": -7.4, "upper_mark_eV": -2.0}, "In 5p": {"electrons_per_atom": 3.0, "centre_eV": -2.08, "lower_mark_eV": -5.0, "upper_mark_eV": -0.5}}, "states_at_the_fermi_level_per_eV_per_atom": 0.36, "mean_states_per_eV_per_atom_in_ranges_from_the_fermi_level": {"−1.5 to 0 eV": 0.49, "−0.3 to 0 eV": 0.41, "0 to 0.3 eV": 0.33, "0 to 1.5 eV": 0.54}, "shares_at_the_fermi_level_percent": {"La 5d": 28, "In 5p": 22, "In 5s": 3, "La 4f": 3, "the rest": 44}, "states_at_the_fermi_level_per_eV_per_atom_of_its_element": {"La 5d": 0.9, "La 4f": 0.094, "In 5s": 0.056, "In 5p": 0.35}}, "ground_state": {"method": "r²SCAN", "program": "our DFT code", "energy_above_hull_meV_per_atom": 17, "magnetic_order": "none"}, "notes_on_the_results": {"notes": ["Within 1.5 eV of the Fermi level the density of states, per eV and atom and averaged over about 0.1 eV, is highest (1.02) at the upper end of that range. Within 1.5 eV of the Fermi level it is lowest (0.32) at +0.20 eV.", "The rest of the states lies in shells that aren't named, such as most elements' outer s, or in no orbital, as between the atoms. At the Fermi level it is so large that the named shells are a poor description. Most metals' empty p shells aren't projected on, so their neighbours' counts and shares take in part of that weight."]}, "run_times": {"this_property": ["Our DFT code, r²SCAN single point with density of states (9 atoms, 256 k-points, 1,372-point k-mesh for the density of states): 18 s on 16 vCPUs (AMD EPYC)."]}}